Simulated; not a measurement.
{"formula": "CsY(SeO3)Cl2", "space_group": "P2_1/c", "property": "Bader charges", "method": {"name": "r²SCAN+rVV10, with Bader's analysis of the density", "program": "our DFT code", "known_error": "In our tests on over 100 crystals, our DFT code's and VASP's mean charges of an element differed by 0.01 e in the median, and by about 0.3 e at most, in perchlorates, where our DFT code's match a calculation with all the electrons."}, "notes": ["A Bader charge is not an oxidation state: in a salt it's usually smaller, and in an alloy it also counts how the atoms share the space.", "Our own script averages the atoms' charges, and gives any maximum of the density on a bond between two like atoms of a non-metal or metalloid to those atoms.", "The remaining notes are on the crystal's structure and ground state.", "The gap in r²SCAN+rVV10 is typically 20 to 30% too narrow, by our tests."], "structure": {"cell": {"a": 6.623, "b": 6.933, "c": 17.593, "beta": 102.51}, "sites": [["Cs", "4e", 0.246, 0.2102, 0.0579], ["Y", "4e", 0.1388, 0.67, 0.2576], ["Se", "4e", 0.3611, 0.1785, 0.2948], ["Cl", "4e", 0.1262, 0.6907, 0.1071], ["Cl", "4e", 0.2342, 0.6383, 0.4108], ["O", "4e", 0.178, 0.1555, 0.7524], ["O", "4e", 0.1863, 0.5057, 0.7697], ["O", "4e", 0.4907, 0.6606, 0.2706]], "relaxed_in": "r²SCAN+rVV10", "starting_structure": "a calculated one from the Materials Project"}, "values": {"mean_charges_e": {"Cs": 0.88, "Y": 2.28, "Se": 2.1, "Cl": -0.8, "O": -1.22}, "mean_basin_volumes_Å3": {"Cs": 38.2, "Y": 12.7, "Se": 18.5, "Cl": 35.9, "O": 15.5}}, "ground_state": {"method": "r²SCAN+rVV10", "program": "our DFT code", "energy_above_hull_meV_per_atom": 3, "magnetic_order": "none"}, "notes_on_the_results": {"notes": ["The basins leave out 5% of the cell, where the density is under 0.001 electrons per bohr³."]}, "run_times": {"this_property": ["Our DFT code, r²SCAN+rVV10 single point with Bader charges (32 atoms, 60 k-points): 28 s on 16 vCPUs (AMD EPYC)."]}}